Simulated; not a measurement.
{"formula": "Ca3ZrSi2O9", "space_group": "P2_1/c", "property": "Bader charges", "method": {"name": "r²SCAN, with Bader's analysis of the density", "program": "our DFT code", "known_error": "In our tests on over 100 crystals, our DFT code's and VASP's mean charges of an element differed by 0.01 e in the median, and by about 0.3 e at most, in perchlorates, where our DFT code's match a calculation with all the electrons."}, "notes": ["Sites are numbered by element in the order of the structure's list, and are given only where an element's atoms differ by 0.05 e or more.", "A Bader charge is not an oxidation state: in a salt it's usually smaller, and in an alloy it also counts how the atoms share the space.", "Our own script averages the atoms' charges, and gives any maximum of the density on a bond between two like atoms of a non-metal or metalloid to those atoms.", "The remaining notes are on the crystal's structure and ground state.", "The gap in r²SCAN is typically 20 to 30% too narrow, by our tests."], "structure": {"cell": {"a": 7.374, "b": 10.181, "c": 10.425, "beta": 91.09}, "sites": [["Ca", "4e", 0.1183, 0.1721, 0.0883], ["Ca", "4e", 0.3646, 0.0788, 0.3871], ["Ca", "4e", 0.3732, 0.6955, 0.4003], ["Zr", "4e", 0.1228, 0.5643, 0.1149], ["Si", "4e", 0.1674, 0.6234, 0.6833], ["Si", "4e", 0.4017, 0.1352, 0.809], ["O", "4e", 0.0856, 0.0047, 0.2532], ["O", "4e", 0.095, 0.111, 0.511], ["O", "4e", 0.1063, 0.7363, 0.2436], ["O", "4e", 0.1418, 0.6191, 0.5308], ["O", "4e", 0.3061, 0.5002, 0.2631], ["O", "4e", 0.3425, 0.6083, 0.0154], ["O", "4e", 0.3557, 0.235, 0.2246], ["O", "4e", 0.3792, 0.1679, 0.9585], ["O", "4e", 0.3834, 0.6063, 0.7265]], "relaxed_in": "r²SCAN", "starting_structure": "a measured one from the Crystallography Open Database"}, "values": {"mean_charges_e": {"Ca": 1.63, "Zr": 2.68, "Si": 3.31, "O": -1.58}, "charges_of_unlike_sites_e": {"O1": -1.6, "O2": -1.39, "O3": -1.6, "O4": -1.63, "O5": -1.6, "O6": -1.4, "O7": -1.63, "O8": -1.63, "O9": -1.71}, "mean_basin_volumes_Å3": {"Ca": 12.0, "Zr": 10.3, "Si": 2.8, "O": 16.0}}, "ground_state": {"method": "r²SCAN", "program": "our DFT code", "energy_above_hull_meV_per_atom": 0, "magnetic_order": "none"}, "run_times": {"this_property": ["Our DFT code, r²SCAN single point with Bader charges (60 atoms, 54 k-points): 45 s on 16 vCPUs (AMD EPYC)."]}}